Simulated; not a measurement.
{"formula": "Tl2Sn2Si2O7", "space_group": "P-3m1", "property": "refractive index and optical absorption", "method": {"name": "r²SCAN by independent particles, moved to HSE06's gap, without excitons, local fields, phonons or spin–orbit coupling", "program": "dft", "known_error": "In our tests on 54 crystals with direct gaps over 1.2 eV, it missed the refractive index measured below the gap by 3% on average, while Abbe numbers were about a quarter too high, and absorption near the edge was often only half the measured."}, "notes": ["If p, d or f levels of Tl form a band edge, spin–orbit coupling mixes them, which can brighten a weak or forbidden transition, though not one that parity forbids, and can shrink the spread between polarisations.", "The onsets share the error of HSE06's gap. In our tests on 150 semiconductors to which it gave 1 to 4 eV, HSE06 missed the measured gap by 0.3 eV on average, and was up to about 1 eV too narrow in ionic ones.", "Coordinates of k are in the reciprocal axes of the conventional cell.", "The remaining notes are on the crystal's structure and ground state.", "The gap in r²SCAN is typically 20 to 30% too narrow, by our tests."], "caution": "Some of these results are doubtful; see the notes after them.", "structure": {"cell": {"a": 5.601, "c": 7.995}, "sites": [["Tl", "2d", "1/3", "2/3", 0.4006], ["Sn", "2d", "1/3", "2/3", 0.8833], ["Si", "2c", 0, 0, 0.2047], ["O", "1a", 0, 0, 0], ["O", "6i", 0.1592, 0.8408, 0.7308]], "relaxed_in": "r²SCAN", "starting_structure": "a calculated one, made by putting other elements into a structure from the Materials Project or the Crystallography Open Database and relaxing it with the learned potential PET-OMat"}, "values": {"refractive_index_at_long_wavelengths": 2.08, "electronic_permittivity": 4.35, "refractive_index_at_589_nm": 2.18, "refractive_index_at_589_nm_by_polarisation": {"across c": 2.21, "along c": 2.1}, "birefringence_at_long_wavelengths": 0.086, "birefringence_at_589_nm": 0.116, "abbe_number": 16, "onset_of_direct_absorption_at_1_per_μm_eV": 3.7, "onset_above_band_gap_eV": 0.67, "onset_of_direct_absorption_at_10_per_μm_eV": 4.03, "direct_absorption_at_589_nm_per_μm": 0, "efficiency_of_an_ideal_solar_cell_0.5_μm_thick_by_direct_absorption_percent": 0.4}, "ground_state": {"method": "r²SCAN", "program": "dft", "energy_above_hull_meV_per_atom": 0, "magnetic_order": "none"}, "notes_on_the_results": {"notes": ["Every transition is moved up by 0.53 eV, which makes the least direct gap 3.70 eV, as in HSE06. The band gap in HSE06 is 3.03 eV, and without phonons nothing is absorbed between the two.", "The transition across r²SCAN's least direct gap, at a point near k = (0.32, 0.32, 0), is weak: its Kane energy 2|p|²/m is 0.99 eV, as a mean over polarisations (1.5 across c and 0.00 along c). The first transition at that point whose mean Kane energy is 1 eV or more lies 0.88 eV higher.", "Some polarisation reaches 1 per μm at 3.70 eV, and at 4.33 eV all of them do, a spread of 0.63 eV. By axis, it is first reached at 3.70 eV across c and 4.33 eV along c.", "Up to 11 eV, the mean ε₂, smoothed by 0.1 eV, has 6 peaks, of which the lowest in energy and the most prominent are 6.0 at 4.4 eV, 5.5 at 5.3 eV, 5.5 at 6.8 eV and 3.6 at 8.5 eV.", "Sunlight (AM1.5G) offers 1.7 mA/cm² above the band gap of 3.03 eV, of which a film 500 nm thick on a mirror, with no reflection at its front, absorbs 0.2 by direct transitions. With only the radiative loss of a perfect absorber with that gap, a film's efficiency would be 0.4%. With so indirect a gap a real film also absorbs with a phonon's help, as silicon does, and could be far more efficient.", "Spin–orbit coupling, which is left out, narrows the least direct gap by 0.07 eV, and may move the onsets by as much."]}, "run_times": {"this_property": ["HSE06 single point with band energies (13 atoms, 48 k-points, bands at 4 k-points): 55 s on 16 vCPUs (Intel Xeon).", "r²SCAN single point with independent-particle optics (13 atoms, 100 k-points, 97 bands, k·p interpolation between the k-points): 22 s on 4 vCPUs (AMD EPYC).", "r²SCAN single point with independent-particle optics (13 atoms, 100 k-points, 1 k-point for the optics, 23 empty bands): 9 s on 4 vCPUs (AMD EPYC).", "Together these used 17 vCPU-minutes."]}}